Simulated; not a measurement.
{"formula": "BaCu4TiO(PO4)4", "space_group": "P42_12", "property": "magnetic ground state among collinear orders", "method": {"name": "r²SCAN+U (U = 3 eV on Cu and 1.4 eV on Ti)", "program": "dft", "known_error": "It can choose the wrong order, or give one to a crystal that really has none, and on three antiferromagnets of divalent Cu in our tests, r²SCAN with a U made the strongest coupling 1.3 to 1.9 times the measured one. Its competing phases and elements may have used one too. Put on one zero, their energies agreed within 0.13 meV per atom in nine of ten, but about one magnetic run in fifty ended in another state."}, "notes": ["The moments are spins alone, and a site's is that within a sphere whose radius is about 0.4 of its atom's shortest bond.", "A label such as O3 counts that element's sites, in the structure's order.", "In our tests on ten oxides and oxychlorides of divalent Cu, the gap in r²SCAN with a U missed measured ones by 0.4 eV on average, and was from 1.0 too narrow to 0.4 too wide."], "caution": "Some of these results are doubtful; see the notes after them.", "values": {"magnetic_order": "antiferromagnetic", "kind_of_order_is_decided_in_this_method": true, "net_moment_μB_per_formula_unit": 0.0, "site_moments_μB": {"Cu": [0.73, -0.73], "O3": [0.05, -0.05], "O5": [0.04, -0.04]}, "list_of_orders": [{"order": "spins opposed in all of the Cu–Cu pairs at 3.13 Å, none at 4.43 Å and all at 6.71 Å", "energy_meV_per_magnetic_atom": -3.6}, {"order": "the ground state's order (spins opposed in all of the Cu–Cu pairs at 3.13 Å, none at 4.43 Å and none at 6.71 Å)", "energy_meV_per_magnetic_atom": -3.6}, {"order": "spins opposed in 3/4 of the Cu–Cu pairs at 3.13 Å, 1/4 at 4.43 Å and 1/4 at 6.71 Å", "energy_meV_per_magnetic_atom": -2.8}, {"order": "spins opposed in half of the Cu–Cu pairs at 3.13 Å, all at 4.43 Å and half at 6.71 Å", "energy_meV_per_magnetic_atom": -2.8}, {"order": "parallel spins", "energy_meV_per_magnetic_atom": 0}]}, "structure": {"cell": {"a": 9.608, "c": 7.143}, "sites": [["Ba", "2a", 0, 0, 0], ["Cu", "8g", 0.0136, 0.2698, 0.4012], ["Ti", "2c", 0, 0.5, 0.9809], ["P", "8g", 0.1906, 0.7203, 0.7392], ["O", "2c", 0, 0.5, 0.22], ["O", "8g", 0.1078, 0.665, 0.9066], ["O", "8g", 0.1228, 0.8381, 0.2693], ["O", "8g", 0.1345, 0.6515, 0.5553], ["O", "8g", 0.1549, 0.1825, 0.2446]], "relaxed_in": "r²SCAN+U (U = 3 eV on Cu and 1.4 eV on Ti)", "starting_structure": "a measured one from the Crystallography Open Database"}, "measured": ["The measured magnetic order is antiferromagnetic, with k = (0, 0, 1/2), at 1.5 K, by neutron diffraction, on a powder (Kimura et al., Nature Communications, 2016).", "The measured ordered moment of its Cu atoms is 0.8 μB, on each Cu site, at 1.5 K, by neutron diffraction, on a powder (Kimura et al., Nature Communications, 2016).", "A real order can be non-collinear, or repeat over a longer distance than any of the few arrangements that are calculated.", "An ordered moment that is measured by neutrons includes the orbital part, and in an antiferromagnet is lowered by zero-point fluctuations of the spins, while a calculated one is the spin within a sphere."], "ground_state": {"method": "r²SCAN+U", "program": "dft", "energy_above_hull_meV_per_atom": 0}, "notes_on_the_results": {"notes": ["By their coarse meshes of k-points, the list's energies can be several meV off.", "Spins are opposed in all of the Cu–Cu pairs at 3.13 Å and in none at 3.76 Å. The spins form alternating (101) layers, 1.5 Å apart.", "This is the lowest state found from 36 collinear starts. The list's distances and energies, per Cu, are from rougher runs with fewer k-points, on the structure relaxed from parallel spins. With the full k-points, and relaxed only where that promised a gain, this state lies 3.6 meV per Cu below parallel spins. Relaxing this order promised next to no gain, so its structure is the one to which the parallel start relaxed. In rougher runs, whose k-points may differ, another magnetic order has nearly the lowest one's energy, and a gap in r²SCAN+U that is about 0.4 eV narrower. The list leaves out further states, from −2.6 up.", "The electrons with a U may settle in several states, and this is the lowest that a search found in this cell."]}}